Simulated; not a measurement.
{"formula": "BaMg2Bi2", "space_group": "P-3m1", "property": "effective masses", "method": {"name": "HSE06 with spin–orbit coupling and without phonons, as the bare bands' conductivity masses, averaged over each edge's carriers at 300 K", "program": "dft"}, "notes": ["The remaining notes are on the crystal's structure and ground state.", "The ground state's two gaps alone don't show whether spin–orbit coupling has inverted the bands.", "Without spin–orbit coupling, the gap in r²SCAN+rVV10 of a compound of Pb, Bi or Po can be far wider than the real one, as it is in PbTe and Bi₂Te₃.", "With spin–orbit coupling a gap in r²SCAN+rVV10 is usually too narrow, unless the bands are inverted, so it needn't be nearer the real one than the gap without."], "caution": "Some of these results are doubtful; see the notes after them.", "structure": {"cell": {"a": 4.864, "c": 8.247}, "sites": [["Ba", "1a", 0, 0, 0], ["Mg", "2d", "1/3", "2/3", 0.3779], ["Bi", "2d", "1/3", "2/3", 0.7355]], "relaxed_in": "r²SCAN+rVV10", "starting_structure": "a measured one from the Crystallography Open Database"}, "values": {"electron_mass_mₑ": null, "hole_mass_mₑ": 0.24, "hole_mass_in_the_lightest_direction_mₑ": 0.21, "hole_mass_in_the_heaviest_direction_mₑ": 0.38, "hole_density_of_states_mass_mₑ": 0.23, "effective_density_of_valence_states_at_300_K_per_cm3": 2.8e+18}, "ground_state": {"method": "r²SCAN+rVV10", "program": "dft", "energy_above_hull_meV_per_atom": 0, "magnetic_order": "none"}, "notes_on_the_results": {"notes": ["Electrons at 300 K, from the DFT code's levels in HSE06, with spin–orbit coupling. The sums are on a k-mesh of 186,200 points, which is filled where there are carriers. HSE06's levels were found at 1,509 distinct points, and give a gap of 0.49 eV. Of the electrons, 11% lie in one valley at Γ and 89% in three valleys at M, 0.07 eV further from the gap.", "Over all their valleys, the conductivity mass is 0.18 mₑ in the ab plane and 0.35 along c, with a harmonic mean of 0.21. The density-of-states mass is 0.21 mₑ, and so the complexity factor is 1.0, which is that mass over the conductivity mass's harmonic mean in all three directions, both unrounded, to the power 3/2. Among the calculated states within 0.1 eV of the edge and the valleys within 0.2 eV, the next band lies at least 0.29 eV higher at the same wavevector.", "HSE06 can misplace one valley against another by 0.1 eV. The assured values, the least that are left with any one moved that far, though none beyond 0.2 eV is moved towards the edge, are 0.055 mₑ for the density-of-states mass and 0.8 for the complexity factor. With such a move either way, of the farther valleys too, or with none, the conductivity mass is estimated at 0.058 to 0.24 mₑ in whichever direction is then lightest, and 0.066 to 1.38 in the heaviest.", "The least direct gap is only 0.49 eV. Light masses often go nearly as that gap, and then share HSE06's error in it. Their mean at 300 K can be well above the mass at the edge itself.", "The electrons' figures aren't settled, and so give no value, since the sums were checked on no finer k-mesh, which would pass the 2,500 k-points at which we stop.", "Holes at 300 K, from the DFT code's levels in HSE06, with spin–orbit coupling. The sums are on a k-mesh of 20,736 points, which is filled where there are carriers. HSE06's levels were found at 25 distinct points, and give a gap of 0.49 eV. The holes lie in one valley at Γ.", "Over all their valleys, the conductivity mass is 0.21 mₑ in the ab plane and 0.38 along c, with a harmonic mean of 0.24. The density-of-states mass is 0.23 mₑ, and so the complexity factor is 0.9, which is that mass over the conductivity mass's harmonic mean in all three directions, both unrounded, to the power 3/2. Among the calculated states within 0.1 eV of the edge, the next band lies at least 0.06 eV lower at the same wavevector."], "on_the_method": {"known_error": "We have no test on so narrow a gap, and in our tests on 15 crystals without moments and with gaps over 1 eV, HSE06's electron masses were typically 10% from the measured ones, while holes' are less sure."}}, "run_times": {"this_property": ["HSE06 single point with band energies (5 atoms, 144 k-points, bands at 2 k-points): 25 s on 16 vCPUs (AMD EPYC).", "r²SCAN single point with band energies, 2 runs (5 atoms, 48 k-points, bands at 42 k-points): 5 to 9 s each on 4 vCPUs (AMD EPYC).", "r²SCAN+SOC single point with band energies, 44 runs (5 atoms, 48 k-points): from 12 s (bands at 68 k-points) to 46 s (bands at 97 k-points) on 16 vCPUs, summing to 16 min.", "r²SCAN+SOC single point with band energies, 13 runs (5 atoms, 48 k-points): from 22 s (bands at 6 k-points) to 71 s (bands at 38 k-points) on 4 vCPUs (AMD EPYC), summing to 8.1 min.", "HSE06+SOC single point with band energies, 54 runs (5 atoms, 75 k-points): from 98 s (bands at 4 k-points) to 18 min (bands at 31 k-points) on 16 vCPUs, summing to 8.7 h.", "Together these used 145 vCPU-hours."]}}